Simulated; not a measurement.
{"formula": "Cs2CuF8", "space_group": "C2/m", "property": "refractive index and optical absorption", "method": {"name": "r²SCAN by independent particles, moved to HSE06's gap, without excitons, local fields, phonons or spin–orbit coupling", "program": "dft", "known_error": "We have no test on magnets, and in our tests on 54 other crystals with direct gaps over 1.2 eV, it missed the refractive index measured below the gap by 3% on average."}, "notes": ["HSE06 can hold up moments and open a false gap in a compound of more than divalent copper that is really a metal.", "The onsets share the error of HSE06's gap. In our tests on 44 magnetic insulators of 3d metals, HSE06 missed the measured gap, mostly an edge of absorption, by 0.7 eV on average, and was usually too wide.", "Coordinates of k are in the reciprocal axes of the conventional cell.", "The remaining notes are on the crystal's structure and ground state.", "r²SCAN can choose the wrong magnetic order, or give one to a crystal that really has none."], "caution": "Some of these results are doubtful; see the notes after them.", "structure": {"cell": {"a": 11.308, "b": 6.026, "c": 7.267, "beta": 125.46}, "sites": [["Cs", "4i", 0.2361, 0, 0.7177], ["Cu", "2a", 0, 0, 0], ["F", "4i", 0.1966, 0, 0.2645], ["F", "4i", 0.4938, 0, 0.3982], ["F", "8j", 0.0431, 0.2083, 0.8745]], "relaxed_in": "r²SCAN", "starting_structure": "a calculated one from the Alexandria database"}, "values": {"refractive_index_at_long_wavelengths": 1.63, "electronic_permittivity": 2.67, "refractive_index_at_589_nm": 1.74, "refractive_index_at_589_nm_by_polarisation": {"nearly perpendicular to the bc plane": 1.64, "along b": 1.77, "at 3° from c": 1.82}, "birefringence_at_long_wavelengths": 0.103, "birefringence_at_589_nm": 0.178, "abbe_number": null, "onset_of_direct_absorption_at_1_per_μm_eV": 2.14, "onset_above_band_gap_eV": 0.06, "onset_of_direct_absorption_at_10_per_μm_eV": 3.95, "direct_absorption_at_589_nm_per_μm": 0.29, "efficiency_of_an_ideal_solar_cell_0.5_μm_thick_by_direct_absorption_percent": 8.3}, "ground_state": {"method": "r²SCAN", "program": "dft", "energy_above_hull_meV_per_atom": 27, "magnetic_order": "ferromagnetic", "kind_of_order_is_decided_in_this_method": false}, "notes_on_the_results": {"notes": ["Every transition is moved up by 1.75 eV, which makes the least direct gap 2.10 eV, as in HSE06. That is also its band gap, to within 0.02 eV.", "The transition across r²SCAN's least direct gap, at the zone-boundary point k = (0.5, 0.5, 0), is forbidden or nearly so: its Kane energy 2|p|²/m is under 0.01 eV. No transition at that point up to 3.0 eV higher has a mean Kane energy of 1 eV.", "Some polarisation reaches 1 per μm at 2.12 eV, but from 2.40 to 3.02 eV none does, and only at 3.81 eV do they all. The first polarisation lies along b and the last perpendicular to the bc plane, 90° apart. In between, the strongest absorption falls back to 0.00 per μm, at 2.58 eV.", "Up to 9 eV, the mean ε₂, smoothed by 0.1 eV, has 6 peaks, of which the lowest in energy and the most prominent are 4.5 at 4.2 eV, 3.6 at 5.7 eV, 4.2 at 6.2 eV and 0.83 at 6.7 eV.", "Light of 589 nm lies above the direct gap, so the index there is the real part of a complex one, which we haven't tested and which can change fast with the wavelength. The mean index rises by 0.0218 from 656 to 486 nm, for an Abbe number of 34.3, which doesn't count, since the crystal absorbs at or near those wavelengths.", "Sunlight (AM1.5G) offers 12.7 mA/cm² above the band gap of 2.09 eV, of which a film 500 nm thick on a mirror, with no reflection at its front, absorbs 5.1. With only the radiative loss of a perfect absorber with that gap, a film's efficiency would be 8.3%. That is as uncertain as the absorption near the edge.", "The shift exceeds the gap that it corrects, so the strength of the absorption near the edge is uncertain. Where that absorption is strong, the index is uncertain too, even at long wavelengths. In a magnet one shift for all transitions is crude, and those within an ion's own shell, which colour many such crystals, are missing.", "A weaker band lies below the main absorption, and the onset at 1 per μm may be either's.", "The remaining notes are on the crystal's structure and ground state.", "The magnetic order is undecided, since the lowest states are too close to rank with confidence.", "The gap depends on the order: in r²SCAN and on the same k-points, another state, with opposed spins and no net moment, has a gap that is 0.09 eV wider.", "Without a U, the gap in r²SCAN of a compound with moments on an open d shell can be several times too narrow."]}, "run_times": {"this_property": ["HSE06 single point with band energies (11 atoms, 36 k-points, bands at 5 k-points, spin-polarised): 20 s on 16 vCPUs (AMD EPYC).", "r²SCAN single point with independent-particle optics (11 atoms, 192 k-points, 88 bands, k·p interpolation between the k-points, spin-polarised): 90 s on 16 vCPUs (AMD EPYC).", "r²SCAN single point with independent-particle optics (11 atoms, 192 k-points, 1 k-point for the optics, 14 empty bands, spin-polarised): 50 s on 16 vCPUs (AMD EPYC).", "Together these used 43 vCPU-minutes."]}}